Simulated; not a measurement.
{"formula": "NiRhPt", "space_group": "Cm", "property": "Bader charges", "method": {"name": "r²SCAN, with Bader's analysis of the density", "program": "our DFT code", "known_error": "In our tests on over 100 crystals, our DFT code's and VASP's mean charges of an element differed by 0.01 e in the median, and by about 0.3 e at most, in perchlorates, where our DFT code's match a calculation with all the electrons."}, "notes": ["Sites are numbered by element in the order of the structure's list, and are given only where an element's atoms differ by 0.05 e or more.", "A Bader charge is not an oxidation state: in a salt it's usually smaller, and in an alloy it also counts how the atoms share the space.", "Our own script averages the atoms' charges, and gives any maximum of the density on a bond between two like atoms of a non-metal or metalloid to those atoms.", "Electrons between the atoms, as in an electride, count as an atom's unless the density has a maximum there.", "The values leave out spin–orbit coupling.", "The remaining notes are on the crystal's structure and ground state.", "The magnetic orders were compared without spin–orbit coupling, which is strong on Rh, and can change which is lowest.", "r²SCAN can give a metal moments that are too large, or that the real one lacks, and can choose the wrong order."], "structure": {"cell": {"a": 8.402, "b": 3.78, "c": 5.331, "beta": 107.64}, "sites": [["Ni", "2a", 0, 0, 0], ["Ni", "2a", 0.3331, 0, 0.6679], ["Rh", "2a", -0.0001, 0, 0.5048], ["Rh", "2a", 0.6691, 0, 0.3416], ["Pt", "2a", 0.3374, 0, 0.1669], ["Pt", "2a", 0.6626, 0, 0.8349]], "relaxed_in": "r²SCAN", "starting_structure": "a calculated one from the Alexandria database"}, "values": {"mean_charges_e": {"Ni": 0.38, "Rh": 0.03, "Pt": -0.42}, "charges_of_unlike_sites_e": {"Rh1": 0.0, "Rh2": 0.07}, "mean_basin_volumes_Å3": {"Ni": 10.2, "Rh": 13.9, "Pt": 16.3}}, "ground_state": {"method": "r²SCAN", "program": "our DFT code", "energy_above_hull_meV_per_atom": 38, "magnetic_order": "ferromagnetic"}, "run_times": {"this_property": ["Our DFT code, r²SCAN single point with Bader charges (6 atoms, 1,200 k-points, spin-polarised): 80 s on 16 vCPUs (AMD EPYC)."]}}